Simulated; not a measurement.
{"formula": "CsPb2PdBr8", "space_group": "P-1", "property": "orbital make-up of the electronic states", "method": {"name": "r²SCAN+rVV10, with Löwdin's projections of the states", "program": "our DFT code", "known_error": "In our tests on 61 crystals, our DFT code and VASP agreed within 0.05 eV on a centre and 1 point on a share nine times in ten, but another choice of orbitals often changes a share by 10 to 60% of itself, and typically moves a centre by 0.1 eV, or by 0.3 for an early metal's d and 0.7 for a metal's p."}, "notes": ["Our DFT code projects the states on free atoms' orbitals, made orthogonal by Löwdin's method, and our own script averages over energy, so counts and shares are approximate.", "A shell's centre is the mean energy of the middle 80% of its filled states, over all its element's atoms, and its marks are the means around their 10% and 90% points. Its count includes its share of the bonds, so a formally empty shell has one too.", "Energies are from the valence-band top, and states are counted down to −12 eV, or −17 for Cs 5p, Pb 6s, Pb 6p and Br 4p. A shell may have gaps between its marks, so its centre is a mean and needn't be a level. Weight in a distant band can pull a mark far out, and the centre too.", "The shares of the highest filled and the lowest empty state are means over any states that are degenerate with them. Those within 0.3 eV can differ, since a flatter band nearby can outweigh that state.", "The rest of the states lies in shells that aren't named, such as most elements' outer s, or in no orbital, as between the atoms. Most metals' empty p shells aren't projected on, so their neighbours' counts and shares take in part of that weight.", "The empty d shell of Cs isn't projected on, so the other atoms' shares take in part of that weight.", "These states are calculated without spin–orbit coupling, which would split Br 4p, Cs 5p and Pb 6p.", "The remaining notes are on the crystal's structure and ground state.", "Without a U, the gap in r²SCAN+rVV10 of a compound with moments on an open d shell can be several times too narrow.", "r²SCAN+rVV10 can choose the wrong magnetic order, or give one to a crystal that really has none."], "structure": {"cell": {"a": 6.77, "b": 6.95, "c": 8.974, "alpha": 67.77, "beta": 86.78, "gamma": 78.54}, "sites": [["Cs", "1a", 0, 0, 0], ["Pb", "2i", 0.4864, 0.6273, 0.7215], ["Pd", "1b", 0, 0, 0.5], ["Br", "2i", 0.0302, 0.675, 0.7549], ["Br", "2i", 0.2721, 0.1098, 0.6015], ["Br", "2i", 0.2744, 0.7488, 0.3776], ["Br", "2i", 0.4441, 0.2504, 0.0085]], "relaxed_in": "r²SCAN+rVV10", "starting_structure": "a calculated one from the Alexandria database"}, "values": {"filled_shells": {"Cs 5p": {"electrons_per_atom": 6.0, "centre_eV": -7.15, "lower_mark_eV": -7.2, "upper_mark_eV": -6.9}, "Pb 6s": {"electrons_per_atom": 2.0, "centre_eV": -6.88, "lower_mark_eV": -8.0, "upper_mark_eV": -1.5}, "Pb 6p": {"electrons_per_atom": 1.4, "centre_eV": null, "lower_mark_eV": null, "upper_mark_eV": -1.5}, "Pd 4d": {"electrons_per_atom": 8.7, "centre_eV": -3.11, "lower_mark_eV": -4.7, "upper_mark_eV": -1.1}, "Br 4p": {"electrons_per_atom": 5.4, "centre_eV": -2.03, "lower_mark_eV": -4.1, "upper_mark_eV": -0.8}}, "shares_within_0.3_eV_of_the_valence_band_top_percent": {"Br 4p": 67, "Pd 4d": 25, "Pb 6s": 3, "Pb 6p": 2, "the rest": 3}, "shares_within_0.3_eV_of_the_conduction_band_bottom_percent": {"Br 4p": 55, "Pd 4d": 38, "Pb 6p": 3, "Pb 6s": 1, "the rest": 4}, "shares_of_the_highest_filled_state_percent": {"Br 4p": 68, "Pd 4d": 25, "Pb 6s": 3, "Pb 6p": 2, "the rest": 2}, "shares_of_the_lowest_empty_state_percent": {"Br 4p": 52, "Pd 4d": 39, "Pb 6p": 3, "Pb 6s": 1, "the rest": 4}}, "ground_state": {"method": "r²SCAN+rVV10", "program": "our DFT code", "energy_above_hull_meV_per_atom": 51, "magnetic_order": "antiferromagnetic"}, "notes_on_the_results": {"notes": ["Part of Pb 6p lies far down, among the s bands, which pull its lower mark down to −14.3 eV, and can pull its centre too, which comes out at −4.05 eV, so neither is given as a value.", "The highest energy at which Cs 5p holds most of the states is −6.92 eV, and the next band begins 2.05 eV above that."]}, "run_times": {"this_property": ["Our DFT code, r²SCAN+rVV10 single point with density of states (24 atoms, 60 k-points, 315-point k-mesh for the density of states, spin-polarised): 17 min on 16 vCPUs (Intel Xeon)."]}}